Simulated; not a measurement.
{"formula": "HfCoNiZn", "space_group": "F-43m", "property": "plasma frequency and Fermi velocity", "method": {"name": "r²SCAN", "program": "The DFT code and BoltzTraP2 26.3.1", "known_error": "In our tests on 28 metals, its plasma frequencies missed the measured ones by 13% in the median and were mostly too high, most of all in the magnets Fe and FeSn, at 1.7 and 2.6 times the measured."}, "notes": ["BoltzTraP2 interpolated the bands from 189 irreducible k-points. The sums over the Fermi surface are at 300 K, without spin–orbit coupling, averaged over magnetic domains. The plasma frequency is Drude's, unscreened. All electrons are taken to have one mean free path λ, which isn't calculated. Correlations that make electrons heavier are left out.", "These are the figures of the magnetic order that is given, and can change much with that order.", "The remaining notes are on the crystal's structure and ground state.", "r²SCAN can give a metal moments that are too large, or that the real one lacks, and can choose the wrong order."], "structure": {"cell": {"a": 6.018}, "sites": [["Hf", "4a", 0, 0, 0], ["Co", "4c", 0.25, 0.25, 0.25], ["Ni", "4d", 0.75, 0.75, 0.75], ["Zn", "4b", 0.5, 0.5, 0.5]], "relaxed_in": "r²SCAN", "starting_structure": "a calculated one from the Open Quantum Materials Database"}, "values": {"plasma_frequency_eV": 3.83, "rms_fermi_velocity_1e5_m_per_s": 4.53, "resistivity_times_mean_free_path_1e-16_ohm_m2": 15.9}, "ground_state": {"method": "r²SCAN", "program": "dft", "energy_above_hull_meV_per_atom": 0, "magnetic_order": "antiferromagnetic"}, "notes_on_the_results": {"notes": ["On their own k-mesh, these sums have 0.37 states per eV and atom at the Fermi level."]}, "run_times": {"this_property": ["r²SCAN single point with band energies, 3 runs (8 atoms, 768 k-points, spin-polarised): from 21 s (bands at 75 k-points) to 33 s (bands at 320 k-points) on 16 vCPUs (AMD EPYC), summing to 78 s.", "BoltzTraP2, band interpolation and Boltzmann transport, 2 runs (8 atoms, 14 bands): 7 s (75 irreducible k-points) and 8 s (189 irreducible k-points) on 4 vCPUs (AMD EPYC).", "Together these used 22 vCPU-minutes."]}}